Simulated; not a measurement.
{"formula": "KHg2VBr8", "space_group": "P-1", "property": "band gap", "method": {"name": "HSE06, without phonons or spin–orbit coupling, but for the values that name the coupling", "program": "dft", "known_error": "In our tests on 44 magnetic insulators of 3d metals, HSE06 missed the measured gap, mostly an edge of absorption, by 0.7 eV on average, and was usually too wide."}, "notes": ["Whether the gap is direct is judged in the zone of the magnetic cell, which is twice as large as the crystal's primitive cell and folds its bands.", "HSE06 can hold up moments and open a false gap in a compound that is really a metal, as many with one d electron or a mixed valence are.", "That is with the moments along c, and is only an estimate, since a magnet's band edges may be other states in the two methods.", "The remaining notes are on the crystal's structure and ground state.", "r²SCAN+rVV10 can choose the wrong magnetic order, or give one to a crystal that really has none."], "caution": "The crystal's structure or ground state is in some doubt; see the notes after the results.", "values": {"band_gap_eV": 2.49, "gap_type": "indirect, but nearly direct", "least_direct_gap_eV": 2.51, "band_gap_with_spin_orbit_eV": 2.48}, "structure": {"cell": {"a": 6.664, "b": 6.867, "c": 8.898, "alpha": 113.29, "beta": 90.31, "gamma": 99.55}, "sites": [["K", "1a", 0, 0, 0], ["Hg", "2i", 0.4933, 0.2344, 0.7812], ["V", "1b", 0, 0, 0.5], ["Br", "2i", 0.0771, 0.719, 0.224], ["Br", "2i", 0.1545, 0.81, 0.6436], ["Br", "2i", 0.3484, 0.2401, 0.5155], ["Br", "2i", 0.4674, 0.275, 0.0777]], "relaxed_in": "r²SCAN+rVV10", "starting_structure": "a calculated one from the Alexandria database"}, "ground_state": {"method": "r²SCAN+rVV10", "program": "dft", "energy_above_hull_meV_per_atom": 37, "band_gap_eV": 0.89, "band_gap_with_spin_orbit_eV": 0.88, "magnetic_order": "antiferromagnetic"}, "notes_on_the_results": {"notes": ["The gap with spin–orbit coupling is HSE06's, less the 0.01 eV that the coupling takes from the gap in r²SCAN+rVV10 on this structure.", "The remaining notes are on the crystal's structure and ground state.", "The crystal's relaxation moved far from the starting structure."]}, "run_times": {"this_property": ["HSE06 single point with band energies (24 atoms, 12 k-points, bands at 6 k-points, spin-polarised): 2.5 min on 32 vCPUs (Intel Xeon)."]}}